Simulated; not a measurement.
{"formula": "K2Sc2NpSe6", "space_group": "C2/m", "property": "electric field gradients and quadrupole couplings", "method": {"name": "r²SCAN+rVV10", "program": "dft", "known_error": "In our tests on 74 crystals, none a known magnet or with a U, 83 quadrupole couplings lay typically 10% from the measured ones, but small ones can be far off, and in four salts with nearly degenerate d orbitals Fe's Mössbauer splittings were mostly 1.6 to 3 times too large."}, "notes": ["The gradients are for atoms at rest. Vzz is the tensor's principal value of largest size. A coupling is the size of eQVzz/h, for the isotope's tabulated quadrupole moment Q (Stone, IAEA, INDC(NDS)-0833, 2021). A site's number counts its element's sites in the structure's order.", "Spin–orbit coupling is left out, which can move the gradients at and beside Np. In our tests it moved some heavy elements' by next to nothing, and Bi's in Bi₂Se₃ by over half.", "The gradients are those of the magnetic state, whose order, uneven filling of the orbitals or slight distortion can give a site a gradient or an asymmetry that the structure's symmetry forbids. Where it makes a site's atoms differ, the largest is given. An NQR line leaves out the hyperfine field of that order, which would split it.", "The remaining notes are on the crystal's structure and ground state.", "A partly filled 5f shell has several states in r²SCAN, and a calculation can end in one that is up to 0.1 eV per atom above the lowest, with another gap and another ranking of the magnetic orders.", "The ground state's moments on neptunium are the spins alone, without the orbital moments that spin–orbit coupling brings. The real moments on neptunium, and their order, may be quite different, or they may vanish.", "r²SCAN puts the filled 5f levels of neptunium too high and the empty ones too low, so the real gap may be much wider than r²SCAN's.", "With spin–orbit coupling a gap in r²SCAN+rVV10 is usually too narrow, so it needn't be nearer the real one than the gap without.", "r²SCAN+rVV10 can choose the wrong magnetic order, or give one to a crystal that really has none."], "caution": "Some of these results are doubtful; see the notes after them.", "values": {"sites": {"K": {"Vzz_1e21_V_per_m2": -1.64, "asymmetry": 0.05, "isotope": "39K", "quadrupole_coupling_size_MHz": 2.39, "highest_NQR_line_MHz": 1.2}, "Sc": {"Vzz_1e21_V_per_m2": -0.102, "asymmetry": 0.8, "Vzz_axis": "along b", "isotope": "45Sc", "quadrupole_coupling_size_MHz": 0.541, "highest_NQR_line_MHz": 0.108}, "Np": {"Vzz_1e21_V_per_m2": null}, "Se1": {"Vzz_1e21_V_per_m2": -2.52, "asymmetry": 0.72}, "Se2": {"Vzz_1e21_V_per_m2": -2.39, "asymmetry": 0.74}}}, "structure": {"cell": {"a": 6.885, "b": 11.993, "c": 8.014, "beta": 106.52}, "sites": [["K", "4g", 0, 0.1649, 0], ["Sc", "4h", 0, 0.333, 0.5], ["Np", "2c", 0, 0, 0.5], ["Se", "4i", 0.279, 0, 0.3019], ["Se", "8j", 0.2367, 0.1711, 0.6978]], "relaxed_in": "r²SCAN+rVV10", "starting_structure": "a calculated one from the Alexandria database"}, "ground_state": {"method": "r²SCAN+rVV10", "program": "dft", "energy_above_hull_meV_per_atom": 8, "magnetic_order": "antiferromagnetic"}, "notes_on_the_results": {"notes": ["In 10²¹ V/m², Vzz comes out as +11.2 (asymmetry 0.10) at Np. That isn't given as a value, since the f shell may be partly filled, and this calculation can't be relied on for which of its orbitals are filled.", "Where the asymmetry is near 1, Vzz's sign and axis say little.", "The remaining notes are on the crystal's structure and ground state.", "The ground state's band edges weren't searched for again with spin–orbit coupling, so its gap with that may be too wide."]}, "run_times": {"this_property": ["r²SCAN+rVV10 single point with electric field gradients (22 atoms, 60 k-points, spin-polarised): 84 s on 16 vCPUs (AMD EPYC)."]}}